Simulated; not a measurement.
{"formula": "ZrIr", "space_group": "Pm-3m", "property": "a calculation that gave no result", "of": "relaxed structure and ground state", "method": {"name": "r²SCAN-L", "program": "VASP 6.6.1", "in_general": "The crystal is relaxed with density functional theory in VASP, a plane-wave PAW code, using r²SCAN-L, a meta-GGA functional that takes the density's Laplacian in place of the orbitals' kinetic energy, with spin. DFT starts from a learned potential's guess (PET-MAD or PET-OMat) where that lies near the starting structure, and from the starting structure too where the guess goes far. A few collinear magnetic orders are tried wherever a moment survives, and the relaxation keeps the starting symmetry unless such an order lowers it. All this is at 0 K, for perfectly ordered crystals, without zero-point energy, spin–orbit coupling, a Hubbard U or long-range dispersion forces. VASP gives the energies, forces and stresses, and our own optimiser moves the atoms and the cell, with the stress corrected for the finite cutoff. With moments it converges badly in VASP at these settings. In our tests on 16 small magnets a tenth of its runs failed, and only four crystals had a result after four or more hours on 16 CPUs. Four elements that it doesn't take here converged in it to energies that seem too low by over 0.1 eV per atom, and a compound could do the same."}, "notes": ["Its times may leave out other runs that it had begun."], "structure": {"relaxed_in": null, "starting_structure": "a calculated one from the Materials Project", "before_relaxation": {"space_group": "Pm-3m", "cell": {"a": 3.317}, "sites": [["Zr", "1a", 0, 0, 0], ["Ir", "1b", 0.5, 0.5, 0.5]]}}, "notes_on_the_results": {"notes": ["The structure did not settle into a minimum."]}, "run_times": {"this_calculation": ["The learned potential PET-MAD, first guess at the structure, which DFT may not use (2 atoms): 11 s on 4 vCPUs (Intel Xeon).", "VASP, r²SCAN-L single point (2 atoms, 128 k-points, spin-polarised, light settings): 6.0 min on 4 vCPUs (AMD EPYC).", "The learned potential PET-OMat, finite-difference Hessian to precondition DFT's relaxation (2 atoms): 7 s on 4 vCPUs (Intel Xeon).", "VASP, r²SCAN-L relaxation, unconverged (2 atoms, 1,372 k-points, spin-polarised, 26 steps): 16 min on 4 vCPUs (AMD EPYC).", "Together these used 89 vCPU-minutes."]}}